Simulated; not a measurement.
{"formula": "YIr3Si2", "space_group": "Imma", "property": "relaxed structure and formation energy", "method": {"name": "r²SCAN", "program": "our DFT code", "known_error": "On alloys and other crystals with few anions or none in our tests, it missed measured formation enthalpies by 0.05 eV per atom and volumes by 1.5% on average. Its competing phases and elements may have used any of our builds. Put on one zero, their energies agreed within 0.13 meV per atom in nine of ten, but about one magnetic run in fifty ended in another state."}, "notes": ["A learned potential took the relaxation's first steps, and DFT finished it. No distortion of lower symmetry was looked for, except any that an order of spins or orbitals brings, so the crystal may be unstable against one.", "The values with spin–orbit coupling rest on a further run, with no atom moved. All the others leave it out. In our tests on six compounds, our DFT code and VASP differed by 0.01 eV per atom on average in the coupling's effect on the formation energy.", "The hull is built from a list of measured and predicted phases of these elements, in the same method. Most of those were relaxed by a learned potential and then loosely by DFT, which in a few left the potential's cell as it was.", "In our tests the cohesive energies of 22 transition metals missed by 0.4 eV per atom on average, and a compound carries its elements' errors in proportion.", "The states at the Fermi level are averaged over about 0.1 eV.", "A label such as Ir1 counts that element's sites, in the structure's order.", "The formation energy is relative to hcp Y (ferromagnetic in r²SCAN, unlike the real metal; the moments lower that metal by about 40 meV per Y atom), fcc Ir and diamond Si.", "Our list of phases has no other structure of this formula, so none was compared."], "values": {"formation_energy_eV_per_atom": -1.044, "energy_above_hull_meV_per_atom": 31, "cohesive_energy_eV_per_atom": 6.85, "band_gap_eV": 0.0, "states_at_fermi_level_per_eV_per_atom": 0.23, "unenhanced_sommerfeld_coefficient_mJ_per_K2_per_mol_of_atoms": 0.54, "density_g_per_cm3": 12.51, "volume_Å3_per_atom": 15.97, "magnetic_order": "none", "formation_energy_with_spin_orbit_eV_per_atom": -1.019, "band_gap_with_spin_orbit_eV": 0.0, "states_at_fermi_level_with_spin_orbit_per_eV_per_atom": 0.24, "dimensions_of_bonding": 3, "is_polar": false, "nearest_neighbours_Å": {"Ir–Si": 2.41, "Y–Ir": 3.1}, "neighbours": {"Y": "12 Ir at 3.10 to 3.53 Å, 6 Si (2 at 3.15, 2 at 3.21 and 2 at 3.30 Å) and 2 Y at 3.61 Å", "Ir1": "4 Si at 2.45 Å, 4 Ir at 2.79 Å and 4 Y (2 at 3.13 and 2 at 3.48 Å)", "Ir2": "4 Si (2 at 2.41 and 2 at 2.42 Å), 5 Ir (2 at 2.79, 2 at 2.81 and 1 at 3.12 Å) and 4 Y (2 at 3.10 and 2 at 3.53 Å)", "Si": "6 Ir (2 at 2.41, 2 at 2.42 and 2 at 2.45 Å), 1 Si at 2.67 Å and 3 Y (1 at 3.15, 1 at 3.21 and 1 at 3.30 Å) [1 more Si at 3.30 Å]"}, "lowest_mixture_of_other_formulas": [{"formula": "Y5Ir19Si12", "space_group": "P-62m", "share_of_atoms": 0.667, "formation_energy_eV_per_atom": -1.039, "structure_is_by_analogy": true}, {"formula": "YIr2Si2", "space_group": "I4/mmm", "share_of_atoms": 0.185, "formation_energy_eV_per_atom": -1.175, "structure_is_from": "the Materials Project"}, {"formula": "YIr2Si", "space_group": "I4_1/amd", "share_of_atoms": 0.148, "formation_energy_eV_per_atom": -1.115, "structure_is_by_analogy": true}], "energy_above_that_mixture_meV_per_atom": 31}, "structure": {"cell": {"a": 7.168, "b": 9.634, "c": 5.549}, "sites": [["Y", "4e", 0, 0.25, 0.713], ["Ir", "4c", 0.25, 0.25, 0.25], ["Ir", "8f", 0.2824, 0, 0], ["Si", "8h", 0, 0.0788, 0.1975]], "relaxed_in": "r²SCAN", "before_relaxation": {"source": "a guess, made by putting other elements into another crystal's structure, and relaxing or resizing it with learned potentials", "space_group": "Imma", "cell": {"a": 7.16, "b": 9.694, "c": 5.555}, "sites": [["Y", "4e", 0, 0.25, 0.7121], ["Ir", "4c", 0.25, 0.25, 0.25], ["Ir", "8f", 0.2815, 0, 0], ["Si", "8h", 0, 0.0802, 0.202]]}}, "notes_on_the_results": {"notes": ["The relaxed crystal is itself among the listed phases, one built by analogy with a form of CeIr₃Si₂.", "No lower state came from starting with parallel spins.", "Its electrons could fill whole bands, but these overlap the next by at least 0.84 eV."]}, "run_times": {"relaxation_and_ground_state": ["The learned potential PET-MAD, first guess at the structure, which DFT may not use (12 atoms): 15 s on 4 vCPUs (AMD EPYC).", "Our DFT code, r²SCAN single point, 4 runs (12 atoms): from 10 s (192 k-points, light settings) to 20 s (192 k-points, spin-polarised, light settings) on 4 vCPUs (AMD EPYC), summing to 60 s.", "Our DFT code, r²SCAN single point (12 atoms, 576 k-points): 11 s on 16 vCPUs (AMD EPYC).", "Our DFT code, r²SCAN relaxation (12 atoms, 192 k-points, 6 steps): 10 s on 16 vCPUs (AMD EPYC).", "Our DFT code, r²SCAN single point with band energies (12 atoms, 240 k-points, bands at 188 k-points): 13 s on 16 vCPUs (AMD EPYC).", "Our DFT code, r²SCAN single point with density of states (12 atoms, 128 k-points, 1,024-point k-mesh for the density of states): 10 s on 16 vCPUs (AMD EPYC).", "Our DFT code, r²SCAN+SOC single point with density of states (12 atoms, 128 k-points, 1,024-point k-mesh for the density of states): 31 s on 16 vCPUs (AMD EPYC).", "Together these used 25 vCPU-minutes."]}}